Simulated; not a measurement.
{"formula": "K2LiNpBr6", "space_group": "P2_1/c", "property": "relaxed structure and formation energy", "method": {"name": "r²SCAN+U (U = 1 eV on Np)", "program": "dft", "known_error": "On 18 oxides and halides of Np and Pu in our tests, each left out of the fit of its elements' energies, it missed measured formation enthalpies by 0.04 eV per atom on average, but, partly against estimated enthalpies, it put some halides 0.05 to 0.27 too low."}, "notes": ["A learned potential took the relaxation's first steps, and DFT finished it. No distortion of lower symmetry was looked for, except any that an order of spins or orbitals brings, so the crystal may be unstable against one.", "The values with spin–orbit coupling rest on a further run, with no atom moved and the spins started along c. All the others leave it out.", "The hull is built from a list of measured and predicted phases of these elements, in the same method. Most of those were relaxed by a learned potential and then loosely by DFT, which in a few left the potential's cell as it was.", "The energies of the metals with a U, and of O₂, F₂ and Cl₂, each have a shift that is fitted to measured formation enthalpies.", "In our tests on halides, partly against estimated enthalpies, the method favoured trivalent Np too much, by up to 0.25 eV per atom, which bears on the energy above the hull.", "A label such as Br1 counts that element's sites, in the structure's order.", "The formation energy is relative to bcc K, bcc Li, Np's fitted energy and solid Br₂.", "Our list of phases has no other structure of this formula, so none was compared.", "The moments on neptunium are the spins alone, without the orbital moment, which opposes the spin and is usually as large or larger. The real moments on neptunium, and their order, may be quite different, or they may vanish.", "Neptunium has no stable isotope, so this crystal is radioactive.", "The formation energy isn't corrected for spin–orbit coupling.", "In our tests on NpO₂ and PuO₂, the gap in r²SCAN+U was 0.9 to 1.4 eV too narrow (against the measured gaps in McCleskey et al., J. Appl. Phys. 113, 013515, 2013).", "With spin–orbit coupling a gap in r²SCAN+U is usually too narrow, so it needn't be nearer the real one than the gap without.", "r²SCAN+U can choose the wrong magnetic order, or give one to a crystal that really has none."], "caution": "Some of these results are doubtful; see the notes after them.", "structure": {"cell": {"a": 7.507, "b": 7.994, "c": 13.117, "beta": 124.35}, "sites": [["K", "4e", 0.2226, 0.0786, 0.7492], ["Li", "2a", 0, 0, 0], ["Np", "2d", 0.5, 0, 0.5], ["Br", "4e", 0.1341, 0.2009, 0.4461], ["Br", "4e", 0.2566, 0.6932, 0.452], ["Br", "4e", 0.3434, 0.0267, 0.2419]], "relaxed_in": "r²SCAN+U (U = 1 eV on Np)", "before_relaxation": {"source": "a calculated one from the Alexandria database", "space_group": "P2_1/c", "cell": {"a": 7.619, "b": 8.012, "c": 13.269, "beta": 124.69}, "sites": [["K", "4e", 0.2269, 0.0713, 0.7493], ["Li", "2a", 0, 0, 0], ["Np", "2d", 0.5, 0, 0.5], ["Br", "4e", 0.1438, 0.2037, 0.4484], ["Br", "4e", 0.2553, 0.6982, 0.4543], ["Br", "4e", 0.3393, 0.0255, 0.2437]]}}, "values": {"formation_energy_eV_per_atom": -1.937, "energy_above_hull_meV_per_atom": 30, "band_gap_eV": 2.82, "gap_is_direct": true, "least_direct_gap_eV": 2.82, "density_g_per_cm3": 4.1, "volume_Å3_per_atom": 32.49, "magnetic_order": "ferromagnetic", "kind_of_order_is_decided_in_this_method": false, "net_moment_μB_per_formula_unit": 4.0, "band_gap_with_spin_orbit_eV": 2.67, "dimensions_of_bonding": 3, "is_polar": false, "nearest_neighbours_Å": {"Li–Br": 2.74, "Np–Br": 2.9, "K–Br": 3.3}, "neighbours": {"K": "8 Br at 3.30 to 3.77 Å [1 more Br at 4.40 Å]", "Li": "6 Br (2 at 2.74, 2 at 2.80 and 2 at 2.83 Å) [LiBr₆ octahedron]", "Np": "6 Br (4 at 2.90 and 2 at 2.91 Å) [NpBr₆ octahedron]", "Br1": "1 Li at 2.83 Å, 1 Np at 2.90 Å and 3 K (1 at 3.31, 1 at 3.49 and 1 at 3.77 Å)", "Br2": "1 Li at 2.80 Å, 1 Np at 2.91 Å and 3 K (1 at 3.33, 1 at 3.54 and 1 at 3.77 Å)", "Br3": "1 Li at 2.74 Å, 1 Np at 2.90 Å and 2 K at 3.30 Å"}, "lowest_mixture_of_other_formulas": [{"formula": "K2NpBr5", "space_group": "Pnma", "share_of_atoms": 0.8, "formation_energy_eV_per_atom": -2.023, "structure_is_by_analogy": true}, {"formula": "LiBr", "space_group": "P6_3mc", "share_of_atoms": 0.2, "formation_energy_eV_per_atom": -1.743, "structure_is_from": "the Materials Project"}], "energy_above_that_mixture_meV_per_atom": 30}, "notes_on_the_results": {"notes": ["Through its 6 Br, Li shares corners with 6 Np. Through its 6 Br, Np shares corners with 6 Li. That count leaves out K.", "The LiBr in the mixture lies 7 meV per atom below its usual form, which is in space group Fm-3m (COD 9008664).", "The magnetic order is undecided, since the lowest states are too close to rank with confidence. The spins lie 7.5 Å or more apart and hardly couple, so they would be paramagnetic at all but the lowest temperatures.", "Occupations of the f shells' natural orbitals, out of 1 for each spin, with U = 1 eV on Np: Np, majority 1.00 × 4, 0.04 × 2, 0.01 and minority 0.04, 0.03 × 2, 0.01 × 3, 0.00. These 5f orbitals are found without spin–orbit coupling, which would mix them, so the real states are combinations of them.", "The electrons with a U may settle in several states, and this is the lowest that a search found in this cell.", "The band gap is direct, at the zone-boundary point k = (0.5, 0, 0). Both edges of the gap belong to the majority spin. Here k is in the reciprocal axes of the conventional cell."]}, "run_times": {"relaxation_and_ground_state": ["The learned potential PET-OMat, first guess at the structure, which DFT may not use (20 atoms): 7 s on 4 vCPUs (AMD EPYC).", "r²SCAN+U single point, 5 runs (20 atoms, spin-polarised): from 35 s (8 k-points, light settings) to 9.1 min (18 k-points) on 4 vCPUs (Intel Xeon), summing to 13 min.", "r²SCAN+U single point, 11 runs (spin-polarised): from 22 s (20 atoms, 24 k-points, light settings) to 6.5 min (40 atoms, 36 k-points) on 16 vCPUs (Intel Xeon), summing to 16 min.", "r²SCAN+U search for the lowest filling of the orbitals, 2 runs (20 atoms, 4 k-points, spin-polarised, light settings): 43 s to 4.5 min each on 4 vCPUs (Intel Xeon).", "r²SCAN+U relaxation (20 atoms, 18 k-points, spin-polarised, 7 steps): 3.1 min on 16 vCPUs (Intel Xeon).", "r²SCAN+U single point with band energies, 3 runs (20 atoms, spin-polarised): from 52 s (12 k-points, bands at 21 k-points) to 2.5 min (72 k-points, bands at 71 k-points) on 16 vCPUs (Intel Xeon), summing to 5.4 min.", "r²SCAN+U+SOC single point with band energies, 2 runs (20 atoms, 12 k-points): 7.2 min (bands at 21 k-points) and 57 min (with a search for the band edges over many further k-points) on 16 vCPUs (Intel Xeon).", "Together these used 25 vCPU-hours."]}}